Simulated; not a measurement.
{"formula": "AgAuSe4", "space_group": "P2/c", "property": "lattice thermal conductivity", "of": {"temperature_K": 300}, "method": {"name": "the phonons' Boltzmann equation with three-phonon, four-phonon and isotope scattering, and wave-like tunnelling between branches, on forces from r²SCAN", "program": "The DFT code, phono3py 4.13 and FourPhonon 1.3, with our own scripts for the force constants", "known_error": "In our test of r²SCAN near 300 K on 44 crystals that are bonded in three dimensions, it lay typically 13% above single crystals' measured values and 50% above polycrystals', and one in ten was off by a factor of 2."}, "notes": ["Ag and Au are ordered here on sites with like surroundings, over which a real sample may mix them at random. The conductivity is the ordered model's. Scattering by disorder is left out, so the disordered alloy's may be several times lower, above all where it mixes unlike masses.", "The conductivity is a mean over directions, for the perfect lattice as it is at 0 K, whether or not that survives to this temperature.", "The force constants were fitted to the forces in 118 randomly displaced supercells, without the long-range forces of Born charges, for which the crystal's gap in r²SCAN is too narrow.", "The strongest bonds set the cubic forces' share, which says little of a loosely held atom.", "The carriers' medians are weighted by the heat that each mode carries, and that of the free path needn't be the product of the other two. These medians follow whichever modes still carry the heat, so more scattering can raise them.", "The carriers' speed along a direction is only its part that way, and the figures that name no direction are of the mean.", "Branches are counted from the lowest at each wavevector.", "The phonons' mesh has 735 wavevectors, and a listed mode's share of the heat is that of all its equivalent wavevectors together. The modes nearest Γ also stand for the longer waves that the mesh misses, so their shares, and those of the lowest frequencies, depend on the mesh.", "Tunnelling between branches is in the conductivity, and is left out of the shares of the heat and of the medians.", "An element's sites are numbered in the order in which the structure lists them.", "Wavevectors q are in the reciprocal axes of the conventional cell.", "The values leave out spin–orbit coupling.", "The remaining notes are on the crystal's structure and ground state.", "r²SCAN puts Cu's and Ag's filled d levels too high, so such a compound's gap is typically 0.6 to 1.1 eV too narrow, and can close."], "values": {"conductivity_W_per_m_K": 1.4, "conductivity_by_axis_W_per_m_K": {"a": 1.5, "b": 0.8, "c": 2.0}, "principal_conductivities_W_per_m_K": [0.8, 1.4, 2.0], "isotopically_pure_conductivity_W_per_m_K": 1.4, "conductivity_in_100_nm_grains_W_per_m_K": 0.97, "conductivity_by_axis_within_one_100_nm_grain_W_per_m_K": {"a": 1.0, "b": 0.53, "c": 1.4}, "frequency_below_which_heat_is_carried_in_100_nm_grains_cm-1": {"50%": 30, "90%": 79}, "percent_of_heat_by_the_lowest_three_branches_in_100_nm_grains": 77, "lattice_thermal_diffusivity_mm2_per_s": 0.85, "isochoric_heat_capacity_MJ_per_m3_K": 1.66, "heat_carriers": {"median_free_path_nm": 36, "median_speed_km_per_s": 1.5, "median_lifetime_ps": 22, "percent_of_heat_capacity_that_carries_half_the_heat": 0.64}, "heat_carriers_along_the_best_direction": {"median_speed_km_per_s": 1.3, "median_lifetime_ps": 22, "percent_of_heat_capacity_that_carries_half_the_heat": 0.38}, "heat_carriers_along_the_worst_direction": {"median_speed_km_per_s": 1.0, "median_lifetime_ps": 23, "percent_of_heat_capacity_that_carries_half_the_heat": 0.27}, "frequency_below_which_heat_is_carried_cm-1": {"50%": 24, "90%": 61}, "percent_of_heat_by_frequency_cm-1": {"0 to 20": 32, "20 to 30": 33, "30 to 40": 18, "40 to 50": 5, "50 to 60": 2, "60 to 70": 2, "70 to 80": 2, "80 to 90": 1, "90 to 100": 1, "over 100": 4}, "percent_of_heat_by_branch": {"1": 31, "2": 27, "3": 27, "4": 2, "5": 1, "6": 1, "7 to 36": 12}, "modes_that_carry_the_most_heat": [{"branch": 2, "at": "q = (0, 0, 1/7)", "equivalent_wavevectors": 2, "frequency_cm-1": 12, "speed_km_per_s": 1.9, "lifetime_ps": 150, "percent_of_heat": 3.1}, {"branch": 3, "at": "q = (0, 1/15, 1/7)", "equivalent_wavevectors": 4, "frequency_cm-1": 23, "speed_km_per_s": 2.9, "lifetime_ps": 40, "percent_of_heat": 3.1}, {"branch": 3, "at": "q = (1/7, 0, −1/7)", "equivalent_wavevectors": 2, "frequency_cm-1": 20, "speed_km_per_s": 3.1, "lifetime_ps": 48, "percent_of_heat": 2.7}, {"branch": 3, "at": "q = (0, 1/15, 0)", "equivalent_wavevectors": 2, "frequency_cm-1": 12, "speed_km_per_s": 2.3, "lifetime_ps": 96, "percent_of_heat": 2.4}, {"branch": 3, "at": "q = (1/7, 0, 0)", "equivalent_wavevectors": 2, "frequency_cm-1": 22, "speed_km_per_s": 3.1, "lifetime_ps": 41, "percent_of_heat": 2.3}, {"branch": 1, "at": "q = (1/7, 0, −1/7)", "equivalent_wavevectors": 2, "frequency_cm-1": 11, "speed_km_per_s": 1.7, "lifetime_ps": 140, "percent_of_heat": 2.3}, {"branch": 3, "at": "q = (0, 0, 1/7)", "equivalent_wavevectors": 2, "frequency_cm-1": 21, "speed_km_per_s": 3.2, "lifetime_ps": 37, "percent_of_heat": 2.2}, {"branch": 3, "at": "q = (1/7, 1/15, 0)", "equivalent_wavevectors": 4, "frequency_cm-1": 24, "speed_km_per_s": 2.8, "lifetime_ps": 28, "percent_of_heat": 2.1}], "heat_capacity_weighted_anharmonic_linewidth_percent_of_frequency": 3.1, "cubic_forces_at_classical_thermal_displacements_percent_of_harmonic": 20, "four_phonon_percent_of_heat_carrying_phonons_scattering": 15, "tunnelling_percent_of_conductivity": 7}, "structure": {"cell": {"a": 8.391, "b": 4.38, "c": 9.257, "beta": 122.29}, "sites": [["Ag", "2e", 0, 0.0057, 0.25], ["Au", "2b", 0.5, 0.5, 0], ["Se", "4g", 0.2126, 0.4435, 0.2058], ["Se", "4g", 0.3013, 0.1362, 0.0477]], "relaxed_in": "r²SCAN", "starting_structure": "a calculated one from the Open Quantum Materials Database"}, "ground_state": {"method": "r²SCAN", "program": "dft", "energy_above_hull_meV_per_atom": 5, "magnetic_order": "none"}, "notes_on_the_results": {"notes": ["The direction of the lowest principal value lies along b.", "The conductivity would be 18% higher without four-phonon scattering, and unchanged in the relaxation-time approximation.", "Our own correction for the longest sound waves, which phono3py's mesh samples poorly, gives 14% of the conductivity.", "The grains' walls are taken to scatter every phonon. The conductivity in grains includes 0.10 W/(m K) of tunnelling, which was calculated again with the walls' scattering added to the modes' widths. The values by axis within one grain include tunnelling.", "Tunnelling isn't calculated again for the mean values without four-phonon scattering and with one isotope of each element, but is held at 0.10 W/(m K).", "By the fitted force constants, the lowest optical mode at Γ is 45 cm⁻¹, moving the atoms mostly along b, with 89% of its kinetic energy on Ag and 11% on Se; and the lowest mode of the waves that double the cell, at q = (1/2, 0, 0), is 30 cm⁻¹, moving the atoms mostly along b, with 51% of its kinetic energy on Se (28% on Se2 and 23% on Se1) and 43% on Au. Under 40 cm⁻¹ the fit can be off by tens of cm⁻¹, and can hide a weak instability. A mode can be low because its atoms are heavy, so these shares needn't show which atom is held most loosely.", "A separate calculation of its harmonic spectrum, by frozen waves, found no imaginary mode at its own wavevectors.", "The remaining notes are on the crystal's structure and ground state.", "The crystal lies 5 meV per atom above another structure of this formula, one built by analogy with a form of CuAuSe₄, in space group P2_1/m."]}, "run_times": {"this_property": ["Drawing of randomly displaced supercells: 2 s on 4 vCPUs (AMD EPYC).", "r²SCAN single point, 122 runs: from 11 s (36 atoms, 18 k-points) to 2.5 min (60 atoms, 32 k-points) on 16 vCPUs, summing to 92 min.", "phono3py and FourPhonon, phonon Boltzmann transport with three-phonon scattering and randomly sampled four-phonon processes, after a fit of force constants to given forces (12 atoms, 735 three-phonon q-points): 4.0 min on 16 vCPUs (Intel Xeon).", "Together these used 25 vCPU-hours."]}}